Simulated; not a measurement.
{"material": "amorphous Ge₂₃In₁₂Se₆₅", "nominal_atomic_percent": {"Ge": 23.0, "In": 12.0, "Se": 65.0}, "how_its_cells_were_made": "A learned potential (a NEP) cooled 6 melts of about 100 atoms (starting temperature 1200 K) at 0.7 K/ps, under 0.3 GPa, and another, PET-MAD, annealed them. VASP, in r²SCAN+rVV10 without spin, then relaxed each glass's atoms and volume at 0 K. The melts were cooled under a load, which was chosen to bring six trial glasses near their measured densities. So fast a quench leaves more disorder than a real glass has, and the composition may really crystallise or unmix.", "cell": "Number 4 of 6. One cell's values scatter about the glass's.", "atoms_in_the_cell": {"Ge": 23, "In": 12, "Se": 65}, "structure": {"method": "A learned potential's quench, last relaxed in r²SCAN+rVV10 by our DFT code.", "cubic_cell_side_angstrom": 14.434, "positions_angstrom": {"Ge": [[10.5, 4.47, 6.55], [2.18, 13.03, 2.92], [7.86, 8.09, 1.38], [13.25, 8.01, 11.76], [3.33, 9.51, 12.42], [11.38, 3.28, 1.92], [5.84, 12.34, 7.79], [0.84, 7.15, 0.09], [1.96, 3.89, 13.14], [5.53, 13.79, 1.52], [8.96, 9.63, 4.11], [9.77, 11.32, 11.06], [12.15, 13.91, 11.89], [0.36, 1.68, 10.37], [7.16, 2.55, 9.53], [3.97, 10.13, 8.91], [2.76, 3.68, 5.93], [5.3, 3.72, 11.73], [10.05, 12.37, 5.07], [9.5, 5.88, 3.19], [7.48, 0.28, 6.56], [10.28, 1.8, 13.83], [0.84, 9.28, 9.87]], "In": [[6.77, 11.09, 13.62], [9.7, 8.43, 12.88], [13.82, 3.56, 7.2], [1.93, 0.5, 6.95], [1.04, 9.3, 3.49], [4.69, 2.44, 0.77], [13.81, 0.12, 0.8], [7.23, 0.53, 12.9], [2.72, 6.45, 4.19], [10.68, 7.29, 9.25], [11.55, 0.99, 4.92], [13.6, 12.13, 4.28]], "Se": [[7.55, 12.14, 11.35], [12.51, 1.65, 11.0], [10.78, 10.76, 13.08], [6.84, 9.4, 3.07], [4.35, 12.14, 2.74], [4.55, 8.55, 10.61], [3.05, 7.92, 14.22], [7.06, 8.4, 13.56], [2.58, 3.87, 0.96], [6.4, 3.8, 13.78], [10.0, 7.6, 4.75], [0.57, 14.19, 9.01], [7.94, 13.37, 8.45], [11.21, 5.59, 1.54], [1.91, 9.59, 7.81], [13.6, 8.78, 13.98], [3.79, 2.22, 7.46], [7.43, 5.86, 2.05], [6.71, 4.79, 10.13], [4.23, 11.31, 13.58], [3.32, 4.97, 11.53], [1.59, 10.81, 11.5], [0.81, 7.1, 10.84], [1.63, 0.69, 2.03], [0.52, 3.84, 9.47], [0.79, 2.31, 5.36], [4.13, 12.45, 9.43], [4.05, 4.24, 4.05], [8.94, 0.09, 4.59], [4.45, 0.12, 13.98], [10.38, 11.21, 3.02], [11.94, 13.14, 6.33], [11.23, 12.83, 9.94], [9.17, 3.99, 4.61], [13.53, 9.72, 5.09], [5.82, 1.32, 2.82], [7.59, 12.72, 1.04], [5.31, 1.52, 10.65], [5.52, 13.63, 5.81], [10.14, 8.49, 1.15], [8.76, 10.76, 6.21], [12.22, 13.78, 2.75], [11.34, 6.55, 11.81], [14.41, 5.21, 13.39], [12.58, 2.47, 14.4], [9.17, 5.49, 8.16], [0.5, 6.84, 2.46], [9.28, 1.77, 10.34], [0.72, 11.43, 1.92], [1.6, 1.63, 12.45], [3.45, 8.87, 4.19], [9.61, 3.31, 12.09], [12.59, 5.69, 6.08], [1.65, 12.8, 5.31], [13.97, 13.04, 13.11], [11.37, 2.36, 7.32], [10.34, 13.94, 13.45], [9.03, 9.19, 10.08], [12.91, 9.66, 10.03], [7.39, 2.57, 7.14], [12.72, 2.99, 3.77], [5.72, 10.03, 7.3], [1.83, 5.74, 6.61], [9.29, 2.18, 1.53], [12.77, 7.42, 7.76]]}}, "density": {"method": "The volume that VASP's r²SCAN+rVV10 gave after the learned potential's quench.", "known_error": "It was about 4% under the measured density in 32 chalcogenide glasses and films.", "g_per_cm3": 4.52}, "thermal_conductivity": {"method": "Calculated by the harmonic theory of Allen and Feldman, in r²SCAN+rVV10 without spin, by our plane-wave PAW DFT code. That relaxed the cell's atoms again at its volume, to 0.003 eV/Å, and found its force constants by perturbation theory, at 300 eV and Γ. They were interpolated to 4×4×4 wavevectors, with the long-ranged forces of the Born charges. A mode's diffusivity sums its couplings to the others by the heat flux, and we gave that sum's delta function a Gaussian's standard deviation of 0.41 meV, which is four spacings of the lower half of the modes. The modes have Bose–Einstein statistics, and the structure is frozen at every temperature. Anharmonicity, the long free paths of sound waves, any electrons' heat and a film's interfaces are left out.", "known_error": "It usually reads low, and it failed its check on changes. For about 35 chalcogenide glasses and films at room temperature, it gave a median of about 0.75 of the measured value, and 0.6 to 1.15 for eight in ten. Most bulk selenides read about 0.7, as did Ge₂Sb₂Te₅, the best-measured film, while one laboratory's films and two Te-rich glasses mostly read high. It followed the changes among bulk Ge–Ga–Se glasses, but among like tellurides it did worse than assuming none. Other temperatures are unchecked, and many such glasses soften or crystallise below 600 K.", "at_300_k_w_per_m_k": 0.153, "along_x_y_and_z_at_300_k_w_per_m_k": [0.146, 0.165, 0.147], "by_temperature_w_per_m_k": {"100 K": 0.135, "150 K": 0.145, "200 K": 0.149, "250 K": 0.152, "300 K": 0.153, "400 K": 0.154, "500 K": 0.155, "600 K": 0.155}}, "dielectric_response": {"method": "Perturbation theory in r²SCAN+rVV10 by our DFT code, on one shifted k-point, with the ions' part from the harmonic modes at Γ. One soft mode can dominate that part in a cell.", "known_error": "These weren't checked against measurements, and defect levels in a quenched cell's gap can inflate them. In 99 chalcogenide cells the electronic constant was a median 6% above that of a method in VASP, and the static one 9%.", "electronic_dielectric_constant": 6.55, "static_dielectric_constant": 10.5, "mean_born_charges_e": {"Ge": 2.45, "In": 2.71, "Se": -1.37}}, "run_times": ["r²SCAN+rVV10 relaxation, perturbation theory with a field and Allen–Feldman sums in our DFT code (100 atoms): 952 s on 16 vCPUs (AMD EPYC)."]}